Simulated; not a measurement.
{"formula": "Mn3Pd12Te", "space_group": "P4/mmm", "property": "orbital make-up of the electronic states", "method": {"name": "r²SCAN, with Löwdin's projections of the states", "program": "our DFT code", "known_error": "In our tests on 61 crystals, our DFT code and VASP agreed within 0.05 eV on a centre and 1 point on a share nine times in ten, but another choice of orbitals often changes a share by 10 to 60% of itself, and typically moves a centre by 0.1 eV, or by 0.3 for an early metal's d and 0.7 for a metal's p."}, "notes": ["Our DFT code projects the states on free atoms' orbitals, made orthogonal by Löwdin's method, and our own script averages over energy, so counts and shares are approximate.", "A shell's centre is the mean energy of the middle 80% of its filled states, over all its element's atoms, and its marks are the means around their 10% and 90% points. Its count includes its share of the bonds, so a formally empty shell has one too.", "Energies are from the Fermi level, and states are counted down to −12 eV, or −17 for Te 5s and Te 5p. A shell may have gaps between its marks, so its centre is a mean and needn't be a level. Weight in a distant band can pull a mark far out, and the centre too.", "Densities of states are of both spins, and are converged to about 5%, except beside narrow peaks and in dips. Those at the Fermi level are averaged over about 0.1 eV, so beside a steep edge they take in its tail.", "The rest of the states lies in shells that aren't named, such as most elements' outer s, or in no orbital, as between the atoms. Most metals' empty p shells aren't projected on, so their neighbours' counts and shares take in part of that weight.", "These states are calculated without spin–orbit coupling, which would split Te 5p.", "The remaining notes are on the crystal's structure and ground state.", "r²SCAN can give a metal moments that are too large, or that the real one lacks, and can choose the wrong order."], "caution": "The crystal's structure or ground state is in some doubt; see the notes after the results.", "values": {"filled_shells": {"Mn 3d": {"electrons_per_atom": 5.4, "centre_eV": -2.92, "lower_mark_eV": -4.6, "upper_mark_eV": -1.1}, "Pd 4d": {"electrons_per_atom": 9.4, "centre_eV": -2.7, "lower_mark_eV": -4.6, "upper_mark_eV": -0.8}, "Te 5s": {"electrons_per_atom": 1.8, "centre_eV": -12.39, "lower_mark_eV": -13.7, "upper_mark_eV": -2.8}, "Te 5p": {"electrons_per_atom": 3.8, "centre_eV": -5.42, "lower_mark_eV": -7.0, "upper_mark_eV": -1.3}}, "states_at_the_fermi_level_per_eV_per_atom": 0.69, "mean_states_per_eV_per_atom_in_ranges_from_the_fermi_level": {"−1.5 to 0 eV": 1.33, "−0.3 to 0 eV": 0.83, "0 to 0.3 eV": 0.58, "0 to 1.5 eV": 0.33}, "shares_at_the_fermi_level_percent": {"Pd 4d": 75, "Te 5p": 6, "Mn 3d": 5, "the rest": 14}, "states_at_the_fermi_level_per_eV_per_atom_of_its_element": {"Mn 3d": 0.17, "Pd 4d": 0.69, "Te 5s": 0.028, "Te 5p": 0.69}}, "structure": {"cell": {"a": 3.939, "c": 15.778}, "sites": [["Mn", "1a", 0, 0, 0], ["Mn", "2g", 0, 0, 0.2428], ["Pd", "1c", 0.5, 0.5, 0], ["Pd", "1d", 0.5, 0.5, 0.5], ["Pd", "2h", 0.5, 0.5, 0.2446], ["Pd", "4i", 0, 0.5, 0.1218], ["Pd", "4i", 0, 0.5, 0.3672], ["Te", "1b", 0, 0, 0.5]], "relaxed_in": "r²SCAN", "starting_structure": "a calculated one from the Alexandria database"}, "ground_state": {"method": "r²SCAN", "program": "our DFT code", "energy_above_hull_meV_per_atom": 30, "magnetic_order": "ferromagnetic", "kind_of_order_is_decided_in_this_method": false}, "notes_on_the_results": {"notes": ["Within 1.5 eV of the Fermi level the density of states, per eV and atom and averaged over about 0.1 eV, is highest (2.07) at −1.45 eV. Within 1.5 eV of the Fermi level it is lowest (0.19) at +1.30 eV.", "The remaining notes are on the crystal's structure and ground state.", "The magnetic order is undecided, since the lowest states are too close to rank with confidence."]}, "run_times": {"this_property": ["Our DFT code, r²SCAN single point with density of states (16 atoms, 243 k-points, 1,445-point k-mesh for the density of states, spin-polarised): 81 s on 16 vCPUs (AMD EPYC)."]}}